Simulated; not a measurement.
{"formula": "Rb4Ag2BiSb", "space_group": "Amm2", "property": "spin–orbit splittings at the band edges", "method": {"name": "r²SCAN with spin–orbit coupling", "program": "dft", "known_error": "In our tests on 11 semiconductors with no atom heavier than tellurium, r²SCAN's split-off energies were typically 5% under the measured ones (in Carrier and Wei, arXiv:cond-mat/0403409), while its gaps are usually too narrow, and its spin splittings have had only one test against measurement (Sakano et al., arXiv:1205.3005)."}, "notes": ["The bands, and so the gap, were made self-consistent with spin–orbit coupling, with no atom moved.", "Coordinates of k are in the reciprocal axes of the conventional cell.", "The remaining notes are on the crystal's structure and ground state.", "The gap in r²SCAN+rVV10 is typically 20 to 30% too narrow, by our tests.", "With spin–orbit coupling a gap in r²SCAN+rVV10 is usually too narrow, so it needn't be nearer the real one than the gap without."], "structure": {"cell": {"a": 6.504, "b": 10.967, "c": 8.444}, "sites": [["Rb", "4d", 0, 0.1683, 0], ["Rb", "4e", 0.5, 0.1722, 0.304], ["Ag", "4c", 0.2562, 0, 0.6583], ["Bi", "2a", 0, 0, 0.3964], ["Sb", "2b", 0.5, 0, 0.9164]], "relaxed_in": "r²SCAN+rVV10", "starting_structure": "a calculated one from the Open Quantum Materials Database"}, "values": {"r²SCAN_gap_without_the_coupling_eV": 1.43, "r²SCAN_gap_with_the_coupling_eV": 1.24, "valence_top_at": "near k = (0.5, 0.29, 0.37)", "conduction_bottom_at": "near k = (0, 0.02, 0)", "valence_spin_splitting_meV": 110, "valence_spin_splitting_coefficient_α_eV_Å": 0.74, "conduction_spin_splitting_meV": 7, "conduction_spin_splitting_coefficient_α_eV_Å": 0.29}, "ground_state": {"method": "r²SCAN+rVV10", "program": "dft", "energy_above_hull_meV_per_atom": 0, "magnetic_order": "none"}, "notes_on_the_results": {"notes": ["Without the coupling, neither edge is a threefold level that lies clear of the other bands, so no split-off energy is given.", "Spins at the valence edge: the band's two branches lie 113 meV apart. The edge lies 0.151 Å⁻¹ from the zone-boundary point k = (0.5, 0.5, 0.5), where time reversal makes them meet, and 59 meV higher than the band there. Near that point they part by 2αk, with a linear coefficient α of 0.74 eV Å roughly along [0 0 1], 0.25 along [1 0 0], and next to nothing at right angles to both. The edge's offset is partly in a direction with less splitting, and parts the levels only as 0.103 Å⁻¹ would at the largest α. The spins keep mostly to one axis, along [1 0 0]. Their component along it makes up 98% of their squared length, with each direction of k weighted by its splitting squared. But the spin–orbit field that splits the branches keeps less to one axis than the spins do, since they follow it more fully along some axes than along others. The field's share, which is the largest α² over the sum of α² along α's three principal axes, is 90%, and counts as the overall share. Rashba's pattern makes up 59% of the spins' squared length, with the same weights.", "Spins at the conduction edge: the band's two branches lie 7.0 meV apart. The edge lies 0.012 Å⁻¹ from Γ, where time reversal makes them meet, and 1.6 meV lower than the band there. Near Γ they part by 2αk, with a linear coefficient α of 0.29 eV Å across [0 0 1] and next to nothing along it. The spins circle round the point at right angles to k, in Rashba's pattern. Their component along any one axis makes up at most 56% of their squared length, with each direction of k weighted by its splitting squared. Rashba's pattern makes up 100% of the spins' squared length, with the same weights."]}, "run_times": {"this_property": ["r²SCAN single point, 2 runs (8 atoms): 8 s (36 k-points) and 44 s (144 k-points) on 4 vCPUs.", "r²SCAN single point with band energies, 3 runs (8 atoms, 36 k-points): from 9 s (bands at 15 k-points) to 30 s (bands at 18 k-points) on 4 vCPUs, summing to 67 s.", "r²SCAN+SOC single point with band energies (8 atoms, 36 k-points, with a search for the band edges over many further k-points): 26 s on 16 vCPUs (AMD EPYC).", "Together these used 15 vCPU-minutes."]}}